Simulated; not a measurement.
{"formula": "Zr4Rh3Pd", "space_group": "Pm", "property": "electric field gradients and quadrupole couplings", "method": {"name": "r²SCAN", "program": "our DFT code", "known_error": "In our tests on 74 crystals, 83 quadrupole couplings of various elements lay typically 10% from the measured ones, and within 25% four times in five, though small ones can be far off."}, "notes": ["The gradients are for atoms at rest. Vzz is the tensor's principal value of largest size. A coupling is the size of eQVzz/h, for the isotope's tabulated quadrupole moment Q (Stone, IAEA, INDC(NDS)-0833, 2021). A site's number counts its element's sites in the structure's order.", "The gradient at Pd is what is left of large parts that cancel. In our repeats of gradients over 0.3 × 10²¹ V/m² that passed our other checks, our DFT code's and VASP's sizes differed by over a quarter at 3 of 36 sites of Pd and 12 of 55 of Pt."], "caution": "Some of these results are doubtful; see the notes after them.", "structure": {"cell": {"a": 5.339, "b": 4.438, "c": 6.183, "beta": 90.21}, "sites": [["Zr", "1a", 0, 0, 0], ["Zr", "1a", 0.22, 0, 0.5126], ["Zr", "1b", 0.5014, 0.5, 0.1531], ["Zr", "1b", 0.714, 0.5, 0.6571], ["Rh", "1a", 0.5296, 0, 0.8819], ["Rh", "1a", 0.6901, 0, 0.3753], ["Rh", "1b", 0.1926, 0.5, 0.785], ["Pd", "1b", 0.0172, 0.5, 0.286]], "relaxed_in": "r²SCAN", "starting_structure": "a guess, made by putting other elements into another crystal's structure, and relaxing or resizing it with learned potentials"}, "values": {"sites": {"Zr1": {"Vzz_1e21_V_per_m2": 7.59, "asymmetry": 0.36, "isotope": "91Zr", "quadrupole_coupling_size_MHz": 32.3, "highest_NQR_line_MHz": 9.45}, "Zr2": {"Vzz_1e21_V_per_m2": 6.87, "asymmetry": 0.4, "isotope": "91Zr", "quadrupole_coupling_size_MHz": 29.3, "highest_NQR_line_MHz": 8.52}, "Zr3": {"Vzz_1e21_V_per_m2": 7.32, "asymmetry": 0.09, "isotope": "91Zr", "quadrupole_coupling_size_MHz": 31.2, "highest_NQR_line_MHz": 9.33}, "Zr4": {"Vzz_1e21_V_per_m2": 5.97, "asymmetry": 0.03, "isotope": "91Zr", "quadrupole_coupling_size_MHz": 25.4, "highest_NQR_line_MHz": 7.63}, "Rh1": {"Vzz_1e21_V_per_m2": -3.16, "asymmetry": 0.84}, "Rh2": {"Vzz_1e21_V_per_m2": -3.73, "asymmetry": 0.47}, "Rh3": {"Vzz_1e21_V_per_m2": 5.34, "asymmetry": 0.75}, "Pd": {"Vzz_1e21_V_per_m2": -5.42, "asymmetry": 0.5, "Vzz_axis": "along b", "isotope": "105Pd", "quadrupole_coupling_size_MHz": 86.5, "highest_NQR_line_MHz": 24.8}}}, "ground_state": {"method": "r²SCAN", "program": "our DFT code", "energy_above_hull_meV_per_atom": 1, "magnetic_order": "none"}, "notes_on_the_results": {"notes": ["By Löwdin's projections, Pd's d orbitals hold 9.21 electrons, and dxy + dx²−y² − (dxz + dyz)/2 − dz² is +0.03, with z along the axis of Vzz. These counts move charge from anions to cations, so they compare only between sites with like neighbours, and to about 0.03 electron. A positive imbalance makes Vzz more positive, but uneven p orbitals, which aren't counted, often outweigh it.", "At Zr1, Zr2, Zr3, Zr4, Rh1, Rh2 and Rh3, a coarser mesh of k-points may change the gradient by up to a quarter, or by 0.04 × 10²¹ V/m² where it is small.", "Where the asymmetry is near 1, Vzz's sign and axis say little."]}, "run_times": {"this_property": ["Our DFT code, r²SCAN single point with electric field gradients, 2 runs (8 atoms): 32 s (1,176 k-points) and 62 s (2,574 k-points) on 16 vCPUs (AMD EPYC).", "Our DFT code, r²SCAN single point (8 atoms, 576 k-points): 23 s on 16 vCPUs (AMD EPYC).", "Together these used 31 vCPU-minutes."]}}